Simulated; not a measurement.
{"series": "O K edges: oxygen vacancies in amorphous In–Ga–Zn oxides with In:Ga = 5:1", "what_changes": "Zn's share of the cations, and the rate of cooling where the members' names differ in it", "about": "These values are gathered from the members' own records, and the series may have further members that aren't given here. A pair of members is compared in the methods that have both. The methods disagree on it if two put it in opposite orders, each by more than any stated margin, and it's otherwise too close to tell if one is within that margin. Signs are counted likewise. A percentage is null where the mean size is within the margin. Agreement between methods doesn't show that they're right.", "quantities": [{"quantity": "the mean over a film of the change from the perfect film in the edge of the most changed O within 4 Å at charge +2, in eV", "methods_and_checks": [{"for": ["In:Ga:Zn = 5:1:3, cooled at 10 K/ps"], "about": "Plane-wave PAW DFT in VASP 6.6.1, with the potentials In_d, Ga_d_GW, Zn, O and H, at 450 eV, in a periodic amorphous cell of about 72 metal atoms, made self-consistent at the one k-point (¼, ¼, ¼). Each run begins with a rough one in PBEsol, which in a charged cell gives a BRMIX warning, as it starts from neutral atoms. Every run is a single point at a structure that r²SCAN relaxed in our DFT code, in a cell that a learned potential had quenched. A defect's structure is a minimum from a search about one site. It needn't be the lowest there, nor its charge the stable one. The cell has one defect for about 100 O, and a uniform background cancels any charge. Its O are matched to the perfect film's by the least movement, which also names any vacant site, and a distance from the defect is from the nearest of that site and its H. The O K edge is the absorption of X-rays by one O's 1s electron, in the dipole approximation, as the mean of three polarisations. The cell is made self-consistent, without spin, with a whole 1s electron or half of one taken from that O and from the cell, in the meta-GGA r²SCAN or LAK. With that density held, the empty levels are found at four special k-points. A line's energy is its level, plus the cost in total energy of the whole hole in the same functional, plus one constant for each method, which puts crystalline ZnO's highest peak at 537.6 eV, the median of seven published spectra, which span 1.1 eV. Lines are Gaussians, 1 eV wide at half height, and there are no vibrations or excitations of a second electron. Everything is for 528 to 548 eV. The edge is where the cross-section first reaches 0.25 Mb, the mean energy is weighted by it, and a peak is a maximum that stands out by 3% of the highest. An initial-state shift is the depth of r²SCAN's 1s level with no hole, less the mean in the perfect cell. For that, the levels of the half of the atoms that lie furthest from the defect are aligned with the perfect cell's. The O is the hydroxyl's, or at a vacancy the one within 4 Å whose level the vacancy changes most, up or down. It's compared with the O at the same site of the perfect film. A film's spectrum would be the mean over all its O. In, Ga and Zn count as bonded to O within 2.65, 2.35 and 2.5 Å, and to H within 2.45, 2.2 and 2.25, and H to O within 1.3. At three sites in r²SCAN with a whole hole, a 3×3×3 mesh in place of the four k-points changed the cross-section by 1% on average, and moved the edge and peaks by at most 0.1 eV, though a faint peak can come or go. No larger cell was tried, and no second code has repeated a spectrum. Six measured peaks of crystalline β-Ga₂O₃, In₂O₃ and Mg(OH)₂ were compared with our nearest ones. On the scale that we had fixed beforehand, from the highest peaks of ZnO and MgO, r²SCAN's with a whole hole were 1.0 eV off on average, or 30% of the peaks' spacing, which misses our bar of 15%. That matched different peaks of MgO, so after seeing the spectra we set the scale here on ZnO alone. On it the miss is 0.5 eV (15%) with a whole hole in either functional, which is no fresh test. Half a hole does as well on the oxides, but gives no separate first peak in the hydroxide. The heights weren't checked, and we found no measured spectrum of a film like these or of a defect. Sites with no such form, which can be most of them, give no value. Two sites that lead to one form count once, and a quantity is over those that have it in all its methods. The methods share their atoms, so they can agree on a difference that is only the sample's scatter."}, {"for": ["In:Ga:Zn = 5:1:6, cooled at 10 K/ps"], "about": "Plane-wave PAW DFT in VASP 6.6.1, with the potentials In_d, Ga_d_GW, Zn, O and H, at 450 eV, in a periodic amorphous cell of about 72 metal atoms, made self-consistent at the one k-point (¼, ¼, ¼). Each run begins with a rough one in PBEsol, which in a charged cell gives a BRMIX warning, as it starts from neutral atoms. Every run is a single point at a structure that r²SCAN relaxed in our DFT code, in a cell that a learned potential had quenched. A defect's structure is a minimum from a search about one site. It needn't be the lowest there, nor its charge the stable one. The cell has one defect for about 100 O, and a uniform background cancels any charge. Its O are matched to the perfect film's by the least movement, which also names any vacant site, and a distance from the defect is from the nearest of that site and its H. The O K edge is the absorption of X-rays by one O's 1s electron, in the dipole approximation, as the mean of three polarisations. The cell is made self-consistent, without spin, with a whole 1s electron or half of one taken from that O and from the cell, in the meta-GGA r²SCAN or LAK. With that density held, the empty levels are found at four special k-points. A line's energy is its level, plus the cost in total energy of the whole hole in the same functional, plus one constant for each method, which puts crystalline ZnO's highest peak at 537.6 eV, the median of seven published spectra, which span 1.1 eV. Lines are Gaussians, 1 eV wide at half height, and there are no vibrations or excitations of a second electron. Everything is for 528 to 548 eV. The edge is where the cross-section first reaches 0.25 Mb, the mean energy is weighted by it, and a peak is a maximum that stands out by 3% of the highest. An initial-state shift is the depth of r²SCAN's 1s level with no hole, less the mean in the perfect cell. For that, the levels of the half of the atoms that lie furthest from the defect are aligned with the perfect cell's. The O is the hydroxyl's, or at a vacancy the one within 4 Å whose level the vacancy changes most, up or down. It's compared with the O at the same site of the perfect film. A film's spectrum would be the mean over all its O. The initial-state shifts aren't corrected for the charged defect's periodic images or background. In, Ga and Zn count as bonded to O within 2.65, 2.35 and 2.5 Å, and to H within 2.45, 2.2 and 2.25, and H to O within 1.3. At three sites in r²SCAN with a whole hole, a 3×3×3 mesh in place of the four k-points changed the cross-section by 1% on average, and moved the edge and peaks by at most 0.1 eV, though a faint peak can come or go. No larger cell was tried, and no second code has repeated a spectrum. Six measured peaks of crystalline β-Ga₂O₃, In₂O₃ and Mg(OH)₂ were compared with our nearest ones. On the scale that we had fixed beforehand, from the highest peaks of ZnO and MgO, r²SCAN's with a whole hole were 1.0 eV off on average, or 30% of the peaks' spacing, which misses our bar of 15%. That matched different peaks of MgO, so after seeing the spectra we set the scale here on ZnO alone. On it the miss is 0.5 eV (15%) with a whole hole in either functional, which is no fresh test. Half a hole does as well on the oxides, but gives no separate first peak in the hydroxide. The heights weren't checked, and we found no measured spectrum of a film like these or of a defect. Sites with no such form, which can be most of them, give no value. Two sites that lead to one form count once, and a quantity is over those that have it in all its methods. The methods share their atoms, so they can agree on a difference that is only the sample's scatter."}], "members": [{"member": "In:Ga:Zn = 5:1:3, cooled at 10 K/ps", "note": "Over 27 values, with a standard error of about 0.08. In 13, the form leaves a lasting rearrangement of the film. In 1, the form relaxes to another structure in HSE06. In 7, the form lies over another that a wider search found at its site.", "r²SCAN, whole hole": -0.2, "r²SCAN, half a hole": -0.25, "LAK, whole hole": -0.25}, {"member": "In:Ga:Zn = 5:1:6, cooled at 10 K/ps", "note": "Over 28 values, with a standard error of about 0.07. In 9, the form leaves a lasting rearrangement of the film. In 1, the form relaxes to another structure in HSE06. In 2, the form lies over another that a wider search found at its site.", "r²SCAN, whole hole": -0.33, "r²SCAN, half a hole": -0.38, "LAK, whole hole": -0.36}], "agreement": {"margin": 0.11, "all methods": {"on_each_member's_sign": {"agree": 2, "disagree": 0}, "on_each_pair's_order": {"agree": 0, "disagree": 0, "too_close_to_tell": 1}}, "r²SCAN, half a hole against r²SCAN, whole hole": {"on_each_member's_sign": {"agree": 2, "disagree": 0}, "on_each_pair's_order": {"agree": 1, "disagree": 0}, "mean_difference": -0.05, "mean_absolute_difference_as_percent_of_the_mean_size": 18.9, "mean_absolute_difference_in_changes_between_members_as_percent_of_their_mean_size": 0.0}, "LAK, whole hole against r²SCAN, whole hole": {"on_each_member's_sign": {"agree": 2, "disagree": 0}, "on_each_pair's_order": {"agree": 0, "disagree": 0, "too_close_to_tell": 1}, "mean_difference": -0.04, "mean_absolute_difference_as_percent_of_the_mean_size": 15.1, "mean_absolute_difference_in_changes_between_members_as_percent_of_their_mean_size": 15.4}}}, {"quantity": "the mean over a film of the change from the perfect film in the edge of the most changed O within 4 Å at charge 0, in eV", "methods_and_checks": [{"for": ["In:Ga:Zn = 5:1:3, cooled at 10 K/ps"], "about": "Plane-wave PAW DFT in VASP 6.6.1, with the potentials In_d, Ga_d_GW, Zn, O and H, at 450 eV, in a periodic amorphous cell of about 72 metal atoms, made self-consistent at the one k-point (¼, ¼, ¼). Each run begins with a rough one in PBEsol, which in a charged cell gives a BRMIX warning, as it starts from neutral atoms. Every run is a single point at a structure that r²SCAN relaxed in our DFT code, in a cell that a learned potential had quenched. A defect's structure is a minimum from a search about one site. It needn't be the lowest there, nor its charge the stable one. The cell has one defect for about 100 O, and a uniform background cancels any charge. Its O are matched to the perfect film's by the least movement, which also names any vacant site, and a distance from the defect is from the nearest of that site and its H. The O K edge is the absorption of X-rays by one O's 1s electron, in the dipole approximation, as the mean of three polarisations. The cell is made self-consistent, without spin, with a whole 1s electron or half of one taken from that O and from the cell, in the meta-GGA r²SCAN or LAK. With that density held, the empty levels are found at four special k-points. A line's energy is its level, plus the cost in total energy of the whole hole in the same functional, plus one constant for each method, which puts crystalline ZnO's highest peak at 537.6 eV, the median of seven published spectra, which span 1.1 eV. Lines are Gaussians, 1 eV wide at half height, and there are no vibrations or excitations of a second electron. Everything is for 528 to 548 eV. The edge is where the cross-section first reaches 0.25 Mb, the mean energy is weighted by it, and a peak is a maximum that stands out by 3% of the highest. An initial-state shift is the depth of r²SCAN's 1s level with no hole, less the mean in the perfect cell. For that, the levels of the half of the atoms that lie furthest from the defect are aligned with the perfect cell's. The O is the hydroxyl's, or at a vacancy the one within 4 Å whose level the vacancy changes most, up or down. It's compared with the O at the same site of the perfect film. A film's spectrum would be the mean over all its O. In, Ga and Zn count as bonded to O within 2.65, 2.35 and 2.5 Å, and to H within 2.45, 2.2 and 2.25, and H to O within 1.3. At three sites in r²SCAN with a whole hole, a 3×3×3 mesh in place of the four k-points changed the cross-section by 1% on average, and moved the edge and peaks by at most 0.1 eV, though a faint peak can come or go. No larger cell was tried, and no second code has repeated a spectrum. Six measured peaks of crystalline β-Ga₂O₃, In₂O₃ and Mg(OH)₂ were compared with our nearest ones. On the scale that we had fixed beforehand, from the highest peaks of ZnO and MgO, r²SCAN's with a whole hole were 1.0 eV off on average, or 30% of the peaks' spacing, which misses our bar of 15%. That matched different peaks of MgO, so after seeing the spectra we set the scale here on ZnO alone. On it the miss is 0.5 eV (15%) with a whole hole in either functional, which is no fresh test. Half a hole does as well on the oxides, but gives no separate first peak in the hydroxide. The heights weren't checked, and we found no measured spectrum of a film like these or of a defect. Sites with no such form, which can be most of them, give no value. Two sites that lead to one form count once, and a quantity is over those that have it in all its methods. The methods share their atoms, so they can agree on a difference that is only the sample's scatter."}, {"for": ["In:Ga:Zn = 5:1:6, cooled at 10 K/ps"], "about": "Plane-wave PAW DFT in VASP 6.6.1, with the potentials In_d, Ga_d_GW, Zn, O and H, at 450 eV, in a periodic amorphous cell of about 72 metal atoms, made self-consistent at the one k-point (¼, ¼, ¼). Each run begins with a rough one in PBEsol, which in a charged cell gives a BRMIX warning, as it starts from neutral atoms. Every run is a single point at a structure that r²SCAN relaxed in our DFT code, in a cell that a learned potential had quenched. A defect's structure is a minimum from a search about one site. It needn't be the lowest there, nor its charge the stable one. The cell has one defect for about 100 O, and a uniform background cancels any charge. Its O are matched to the perfect film's by the least movement, which also names any vacant site, and a distance from the defect is from the nearest of that site and its H. The O K edge is the absorption of X-rays by one O's 1s electron, in the dipole approximation, as the mean of three polarisations. The cell is made self-consistent, without spin, with a whole 1s electron or half of one taken from that O and from the cell, in the meta-GGA r²SCAN or LAK. With that density held, the empty levels are found at four special k-points. A line's energy is its level, plus the cost in total energy of the whole hole in the same functional, plus one constant for each method, which puts crystalline ZnO's highest peak at 537.6 eV, the median of seven published spectra, which span 1.1 eV. Lines are Gaussians, 1 eV wide at half height, and there are no vibrations or excitations of a second electron. Everything is for 528 to 548 eV. The edge is where the cross-section first reaches 0.25 Mb, the mean energy is weighted by it, and a peak is a maximum that stands out by 3% of the highest. An initial-state shift is the depth of r²SCAN's 1s level with no hole, less the mean in the perfect cell. For that, the levels of the half of the atoms that lie furthest from the defect are aligned with the perfect cell's. The O is the hydroxyl's, or at a vacancy the one within 4 Å whose level the vacancy changes most, up or down. It's compared with the O at the same site of the perfect film. A film's spectrum would be the mean over all its O. The initial-state shifts aren't corrected for the charged defect's periodic images or background. In, Ga and Zn count as bonded to O within 2.65, 2.35 and 2.5 Å, and to H within 2.45, 2.2 and 2.25, and H to O within 1.3. At three sites in r²SCAN with a whole hole, a 3×3×3 mesh in place of the four k-points changed the cross-section by 1% on average, and moved the edge and peaks by at most 0.1 eV, though a faint peak can come or go. No larger cell was tried, and no second code has repeated a spectrum. Six measured peaks of crystalline β-Ga₂O₃, In₂O₃ and Mg(OH)₂ were compared with our nearest ones. On the scale that we had fixed beforehand, from the highest peaks of ZnO and MgO, r²SCAN's with a whole hole were 1.0 eV off on average, or 30% of the peaks' spacing, which misses our bar of 15%. That matched different peaks of MgO, so after seeing the spectra we set the scale here on ZnO alone. On it the miss is 0.5 eV (15%) with a whole hole in either functional, which is no fresh test. Half a hole does as well on the oxides, but gives no separate first peak in the hydroxide. The heights weren't checked, and we found no measured spectrum of a film like these or of a defect. Sites with no such form, which can be most of them, give no value. Two sites that lead to one form count once, and a quantity is over those that have it in all its methods. The methods share their atoms, so they can agree on a difference that is only the sample's scatter."}], "members": [{"member": "In:Ga:Zn = 5:1:3, cooled at 10 K/ps", "note": "Over 21 values, with a standard error of about 0.07. In 5, the form is shallow in r²SCAN, and may ionise in a larger cell. In 3, the form relaxes to another structure in HSE06.", "r²SCAN, whole hole": -0.35, "r²SCAN, half a hole": -0.45, "LAK, whole hole": -0.34}, {"member": "In:Ga:Zn = 5:1:6, cooled at 10 K/ps", "note": "Over 26 values, with a standard error of about 0.06. In 4, the form is shallow in r²SCAN, and may ionise in a larger cell. In 4, the form leaves a lasting rearrangement of the film.", "r²SCAN, whole hole": -0.16, "r²SCAN, half a hole": -0.24, "LAK, whole hole": -0.17}], "agreement": {"margin": 0.1, "all methods": {"on_each_member's_sign": {"agree": 2, "disagree": 0}, "on_each_pair's_order": {"agree": 1, "disagree": 0}}, "r²SCAN, half a hole against r²SCAN, whole hole": {"on_each_member's_sign": {"agree": 2, "disagree": 0}, "on_each_pair's_order": {"agree": 1, "disagree": 0}, "mean_difference": -0.09, "mean_absolute_difference_as_percent_of_the_mean_size": 35.3, "mean_absolute_difference_in_changes_between_members_as_percent_of_their_mean_size": 10.5}, "LAK, whole hole against r²SCAN, whole hole": {"on_each_member's_sign": {"agree": 2, "disagree": 0}, "on_each_pair's_order": {"agree": 1, "disagree": 0}, "mean_difference": 0.0, "mean_absolute_difference_as_percent_of_the_mean_size": 3.9, "mean_absolute_difference_in_changes_between_members_as_percent_of_their_mean_size": 10.5}}}, {"quantity": "the mean over a film of the change from the perfect film in the mean energy of the most changed O within 4 Å at charge +2, in eV", "methods_and_checks": [{"for": ["In:Ga:Zn = 5:1:3, cooled at 10 K/ps"], "about": "Plane-wave PAW DFT in VASP 6.6.1, with the potentials In_d, Ga_d_GW, Zn, O and H, at 450 eV, in a periodic amorphous cell of about 72 metal atoms, made self-consistent at the one k-point (¼, ¼, ¼). Each run begins with a rough one in PBEsol, which in a charged cell gives a BRMIX warning, as it starts from neutral atoms. Every run is a single point at a structure that r²SCAN relaxed in our DFT code, in a cell that a learned potential had quenched. A defect's structure is a minimum from a search about one site. It needn't be the lowest there, nor its charge the stable one. The cell has one defect for about 100 O, and a uniform background cancels any charge. Its O are matched to the perfect film's by the least movement, which also names any vacant site, and a distance from the defect is from the nearest of that site and its H. The O K edge is the absorption of X-rays by one O's 1s electron, in the dipole approximation, as the mean of three polarisations. The cell is made self-consistent, without spin, with a whole 1s electron or half of one taken from that O and from the cell, in the meta-GGA r²SCAN or LAK. With that density held, the empty levels are found at four special k-points. A line's energy is its level, plus the cost in total energy of the whole hole in the same functional, plus one constant for each method, which puts crystalline ZnO's highest peak at 537.6 eV, the median of seven published spectra, which span 1.1 eV. Lines are Gaussians, 1 eV wide at half height, and there are no vibrations or excitations of a second electron. Everything is for 528 to 548 eV. The edge is where the cross-section first reaches 0.25 Mb, the mean energy is weighted by it, and a peak is a maximum that stands out by 3% of the highest. An initial-state shift is the depth of r²SCAN's 1s level with no hole, less the mean in the perfect cell. For that, the levels of the half of the atoms that lie furthest from the defect are aligned with the perfect cell's. The O is the hydroxyl's, or at a vacancy the one within 4 Å whose level the vacancy changes most, up or down. It's compared with the O at the same site of the perfect film. A film's spectrum would be the mean over all its O. In, Ga and Zn count as bonded to O within 2.65, 2.35 and 2.5 Å, and to H within 2.45, 2.2 and 2.25, and H to O within 1.3. At three sites in r²SCAN with a whole hole, a 3×3×3 mesh in place of the four k-points changed the cross-section by 1% on average, and moved the edge and peaks by at most 0.1 eV, though a faint peak can come or go. No larger cell was tried, and no second code has repeated a spectrum. Six measured peaks of crystalline β-Ga₂O₃, In₂O₃ and Mg(OH)₂ were compared with our nearest ones. On the scale that we had fixed beforehand, from the highest peaks of ZnO and MgO, r²SCAN's with a whole hole were 1.0 eV off on average, or 30% of the peaks' spacing, which misses our bar of 15%. That matched different peaks of MgO, so after seeing the spectra we set the scale here on ZnO alone. On it the miss is 0.5 eV (15%) with a whole hole in either functional, which is no fresh test. Half a hole does as well on the oxides, but gives no separate first peak in the hydroxide. The heights weren't checked, and we found no measured spectrum of a film like these or of a defect. Sites with no such form, which can be most of them, give no value. Two sites that lead to one form count once, and a quantity is over those that have it in all its methods. The methods share their atoms, so they can agree on a difference that is only the sample's scatter."}, {"for": ["In:Ga:Zn = 5:1:6, cooled at 10 K/ps"], "about": "Plane-wave PAW DFT in VASP 6.6.1, with the potentials In_d, Ga_d_GW, Zn, O and H, at 450 eV, in a periodic amorphous cell of about 72 metal atoms, made self-consistent at the one k-point (¼, ¼, ¼). Each run begins with a rough one in PBEsol, which in a charged cell gives a BRMIX warning, as it starts from neutral atoms. Every run is a single point at a structure that r²SCAN relaxed in our DFT code, in a cell that a learned potential had quenched. A defect's structure is a minimum from a search about one site. It needn't be the lowest there, nor its charge the stable one. The cell has one defect for about 100 O, and a uniform background cancels any charge. Its O are matched to the perfect film's by the least movement, which also names any vacant site, and a distance from the defect is from the nearest of that site and its H. The O K edge is the absorption of X-rays by one O's 1s electron, in the dipole approximation, as the mean of three polarisations. The cell is made self-consistent, without spin, with a whole 1s electron or half of one taken from that O and from the cell, in the meta-GGA r²SCAN or LAK. With that density held, the empty levels are found at four special k-points. A line's energy is its level, plus the cost in total energy of the whole hole in the same functional, plus one constant for each method, which puts crystalline ZnO's highest peak at 537.6 eV, the median of seven published spectra, which span 1.1 eV. Lines are Gaussians, 1 eV wide at half height, and there are no vibrations or excitations of a second electron. Everything is for 528 to 548 eV. The edge is where the cross-section first reaches 0.25 Mb, the mean energy is weighted by it, and a peak is a maximum that stands out by 3% of the highest. An initial-state shift is the depth of r²SCAN's 1s level with no hole, less the mean in the perfect cell. For that, the levels of the half of the atoms that lie furthest from the defect are aligned with the perfect cell's. The O is the hydroxyl's, or at a vacancy the one within 4 Å whose level the vacancy changes most, up or down. It's compared with the O at the same site of the perfect film. A film's spectrum would be the mean over all its O. The initial-state shifts aren't corrected for the charged defect's periodic images or background. In, Ga and Zn count as bonded to O within 2.65, 2.35 and 2.5 Å, and to H within 2.45, 2.2 and 2.25, and H to O within 1.3. At three sites in r²SCAN with a whole hole, a 3×3×3 mesh in place of the four k-points changed the cross-section by 1% on average, and moved the edge and peaks by at most 0.1 eV, though a faint peak can come or go. No larger cell was tried, and no second code has repeated a spectrum. Six measured peaks of crystalline β-Ga₂O₃, In₂O₃ and Mg(OH)₂ were compared with our nearest ones. On the scale that we had fixed beforehand, from the highest peaks of ZnO and MgO, r²SCAN's with a whole hole were 1.0 eV off on average, or 30% of the peaks' spacing, which misses our bar of 15%. That matched different peaks of MgO, so after seeing the spectra we set the scale here on ZnO alone. On it the miss is 0.5 eV (15%) with a whole hole in either functional, which is no fresh test. Half a hole does as well on the oxides, but gives no separate first peak in the hydroxide. The heights weren't checked, and we found no measured spectrum of a film like these or of a defect. Sites with no such form, which can be most of them, give no value. Two sites that lead to one form count once, and a quantity is over those that have it in all its methods. The methods share their atoms, so they can agree on a difference that is only the sample's scatter."}], "members": [{"member": "In:Ga:Zn = 5:1:3, cooled at 10 K/ps", "note": "Over 27 values, with a standard error of about 0.05. In 13, the form leaves a lasting rearrangement of the film. In 1, the form relaxes to another structure in HSE06. In 7, the form lies over another that a wider search found at its site.", "r²SCAN, whole hole": 0.02, "r²SCAN, half a hole": -0.03, "LAK, whole hole": 0.0}, {"member": "In:Ga:Zn = 5:1:6, cooled at 10 K/ps", "note": "Over 28 values, with a standard error of about 0.05. In 9, the form leaves a lasting rearrangement of the film. In 1, the form relaxes to another structure in HSE06. In 2, the form lies over another that a wider search found at its site.", "r²SCAN, whole hole": -0.1, "r²SCAN, half a hole": -0.17, "LAK, whole hole": -0.12}], "agreement": {"margin": 0.07, "all methods": {"on_each_member's_sign": {"agree": 1, "disagree": 0, "too_close_to_tell": 1}, "on_each_pair's_order": {"agree": 1, "disagree": 0}}, "r²SCAN, half a hole against r²SCAN, whole hole": {"on_each_member's_sign": {"agree": 1, "disagree": 0, "too_close_to_tell": 1}, "on_each_pair's_order": {"agree": 1, "disagree": 0}, "mean_difference": -0.06, "mean_absolute_difference_as_percent_of_the_mean_size": null, "mean_absolute_difference_in_changes_between_members_as_percent_of_their_mean_size": 16.7}, "LAK, whole hole against r²SCAN, whole hole": {"on_each_member's_sign": {"agree": 1, "disagree": 0, "too_close_to_tell": 1}, "on_each_pair's_order": {"agree": 1, "disagree": 0}, "mean_difference": -0.02, "mean_absolute_difference_as_percent_of_the_mean_size": null, "mean_absolute_difference_in_changes_between_members_as_percent_of_their_mean_size": 0.0}}}, {"quantity": "the mean over a film of the change from the perfect film in the mean energy of the most changed O within 4 Å at charge 0, in eV", "methods_and_checks": [{"for": ["In:Ga:Zn = 5:1:3, cooled at 10 K/ps"], "about": "Plane-wave PAW DFT in VASP 6.6.1, with the potentials In_d, Ga_d_GW, Zn, O and H, at 450 eV, in a periodic amorphous cell of about 72 metal atoms, made self-consistent at the one k-point (¼, ¼, ¼). Each run begins with a rough one in PBEsol, which in a charged cell gives a BRMIX warning, as it starts from neutral atoms. Every run is a single point at a structure that r²SCAN relaxed in our DFT code, in a cell that a learned potential had quenched. A defect's structure is a minimum from a search about one site. It needn't be the lowest there, nor its charge the stable one. The cell has one defect for about 100 O, and a uniform background cancels any charge. Its O are matched to the perfect film's by the least movement, which also names any vacant site, and a distance from the defect is from the nearest of that site and its H. The O K edge is the absorption of X-rays by one O's 1s electron, in the dipole approximation, as the mean of three polarisations. The cell is made self-consistent, without spin, with a whole 1s electron or half of one taken from that O and from the cell, in the meta-GGA r²SCAN or LAK. With that density held, the empty levels are found at four special k-points. A line's energy is its level, plus the cost in total energy of the whole hole in the same functional, plus one constant for each method, which puts crystalline ZnO's highest peak at 537.6 eV, the median of seven published spectra, which span 1.1 eV. Lines are Gaussians, 1 eV wide at half height, and there are no vibrations or excitations of a second electron. Everything is for 528 to 548 eV. The edge is where the cross-section first reaches 0.25 Mb, the mean energy is weighted by it, and a peak is a maximum that stands out by 3% of the highest. An initial-state shift is the depth of r²SCAN's 1s level with no hole, less the mean in the perfect cell. For that, the levels of the half of the atoms that lie furthest from the defect are aligned with the perfect cell's. The O is the hydroxyl's, or at a vacancy the one within 4 Å whose level the vacancy changes most, up or down. It's compared with the O at the same site of the perfect film. A film's spectrum would be the mean over all its O. In, Ga and Zn count as bonded to O within 2.65, 2.35 and 2.5 Å, and to H within 2.45, 2.2 and 2.25, and H to O within 1.3. At three sites in r²SCAN with a whole hole, a 3×3×3 mesh in place of the four k-points changed the cross-section by 1% on average, and moved the edge and peaks by at most 0.1 eV, though a faint peak can come or go. No larger cell was tried, and no second code has repeated a spectrum. Six measured peaks of crystalline β-Ga₂O₃, In₂O₃ and Mg(OH)₂ were compared with our nearest ones. On the scale that we had fixed beforehand, from the highest peaks of ZnO and MgO, r²SCAN's with a whole hole were 1.0 eV off on average, or 30% of the peaks' spacing, which misses our bar of 15%. That matched different peaks of MgO, so after seeing the spectra we set the scale here on ZnO alone. On it the miss is 0.5 eV (15%) with a whole hole in either functional, which is no fresh test. Half a hole does as well on the oxides, but gives no separate first peak in the hydroxide. The heights weren't checked, and we found no measured spectrum of a film like these or of a defect. Sites with no such form, which can be most of them, give no value. Two sites that lead to one form count once, and a quantity is over those that have it in all its methods. The methods share their atoms, so they can agree on a difference that is only the sample's scatter."}, {"for": ["In:Ga:Zn = 5:1:6, cooled at 10 K/ps"], "about": "Plane-wave PAW DFT in VASP 6.6.1, with the potentials In_d, Ga_d_GW, Zn, O and H, at 450 eV, in a periodic amorphous cell of about 72 metal atoms, made self-consistent at the one k-point (¼, ¼, ¼). Each run begins with a rough one in PBEsol, which in a charged cell gives a BRMIX warning, as it starts from neutral atoms. Every run is a single point at a structure that r²SCAN relaxed in our DFT code, in a cell that a learned potential had quenched. A defect's structure is a minimum from a search about one site. It needn't be the lowest there, nor its charge the stable one. The cell has one defect for about 100 O, and a uniform background cancels any charge. Its O are matched to the perfect film's by the least movement, which also names any vacant site, and a distance from the defect is from the nearest of that site and its H. The O K edge is the absorption of X-rays by one O's 1s electron, in the dipole approximation, as the mean of three polarisations. The cell is made self-consistent, without spin, with a whole 1s electron or half of one taken from that O and from the cell, in the meta-GGA r²SCAN or LAK. With that density held, the empty levels are found at four special k-points. A line's energy is its level, plus the cost in total energy of the whole hole in the same functional, plus one constant for each method, which puts crystalline ZnO's highest peak at 537.6 eV, the median of seven published spectra, which span 1.1 eV. Lines are Gaussians, 1 eV wide at half height, and there are no vibrations or excitations of a second electron. Everything is for 528 to 548 eV. The edge is where the cross-section first reaches 0.25 Mb, the mean energy is weighted by it, and a peak is a maximum that stands out by 3% of the highest. An initial-state shift is the depth of r²SCAN's 1s level with no hole, less the mean in the perfect cell. For that, the levels of the half of the atoms that lie furthest from the defect are aligned with the perfect cell's. The O is the hydroxyl's, or at a vacancy the one within 4 Å whose level the vacancy changes most, up or down. It's compared with the O at the same site of the perfect film. A film's spectrum would be the mean over all its O. The initial-state shifts aren't corrected for the charged defect's periodic images or background. In, Ga and Zn count as bonded to O within 2.65, 2.35 and 2.5 Å, and to H within 2.45, 2.2 and 2.25, and H to O within 1.3. At three sites in r²SCAN with a whole hole, a 3×3×3 mesh in place of the four k-points changed the cross-section by 1% on average, and moved the edge and peaks by at most 0.1 eV, though a faint peak can come or go. No larger cell was tried, and no second code has repeated a spectrum. Six measured peaks of crystalline β-Ga₂O₃, In₂O₃ and Mg(OH)₂ were compared with our nearest ones. On the scale that we had fixed beforehand, from the highest peaks of ZnO and MgO, r²SCAN's with a whole hole were 1.0 eV off on average, or 30% of the peaks' spacing, which misses our bar of 15%. That matched different peaks of MgO, so after seeing the spectra we set the scale here on ZnO alone. On it the miss is 0.5 eV (15%) with a whole hole in either functional, which is no fresh test. Half a hole does as well on the oxides, but gives no separate first peak in the hydroxide. The heights weren't checked, and we found no measured spectrum of a film like these or of a defect. Sites with no such form, which can be most of them, give no value. Two sites that lead to one form count once, and a quantity is over those that have it in all its methods. The methods share their atoms, so they can agree on a difference that is only the sample's scatter."}], "members": [{"member": "In:Ga:Zn = 5:1:3, cooled at 10 K/ps", "note": "Over 21 values, with a standard error of about 0.04. In 5, the form is shallow in r²SCAN, and may ionise in a larger cell. In 3, the form relaxes to another structure in HSE06.", "r²SCAN, whole hole": -0.03, "r²SCAN, half a hole": -0.1, "LAK, whole hole": -0.03}, {"member": "In:Ga:Zn = 5:1:6, cooled at 10 K/ps", "note": "Over 26 values, with a standard error of about 0.04. In 4, the form is shallow in r²SCAN, and may ionise in a larger cell. In 4, the form leaves a lasting rearrangement of the film.", "r²SCAN, whole hole": -0.01, "r²SCAN, half a hole": -0.09, "LAK, whole hole": -0.01}], "agreement": {"margin": 0.06, "all methods": {"on_each_member's_sign": {"agree": 0, "disagree": 0, "too_close_to_tell": 2}, "on_each_pair's_order": {"agree": 0, "disagree": 0, "too_close_to_tell": 1}}, "r²SCAN, half a hole against r²SCAN, whole hole": {"on_each_member's_sign": {"agree": 0, "disagree": 0, "too_close_to_tell": 2}, "on_each_pair's_order": {"agree": 0, "disagree": 0, "too_close_to_tell": 1}, "mean_difference": -0.075, "mean_absolute_difference_as_percent_of_the_mean_size": null, "mean_absolute_difference_in_changes_between_members_as_percent_of_their_mean_size": null}, "LAK, whole hole against r²SCAN, whole hole": {"on_each_member's_sign": {"agree": 0, "disagree": 0, "too_close_to_tell": 2}, "on_each_pair's_order": {"agree": 0, "disagree": 0, "too_close_to_tell": 1}, "mean_difference": 0.0, "mean_absolute_difference_as_percent_of_the_mean_size": null, "mean_absolute_difference_in_changes_between_members_as_percent_of_their_mean_size": null}}}, {"quantity": "the mean over a film of the edge of the most changed O within 4 Å at charge +2, in eV", "methods_and_checks": [{"for": ["In:Ga:Zn = 5:1:3, cooled at 10 K/ps"], "about": "Plane-wave PAW DFT in VASP 6.6.1, with the potentials In_d, Ga_d_GW, Zn, O and H, at 450 eV, in a periodic amorphous cell of about 72 metal atoms, made self-consistent at the one k-point (¼, ¼, ¼). Each run begins with a rough one in PBEsol, which in a charged cell gives a BRMIX warning, as it starts from neutral atoms. Every run is a single point at a structure that r²SCAN relaxed in our DFT code, in a cell that a learned potential had quenched. A defect's structure is a minimum from a search about one site. It needn't be the lowest there, nor its charge the stable one. The cell has one defect for about 100 O, and a uniform background cancels any charge. Its O are matched to the perfect film's by the least movement, which also names any vacant site, and a distance from the defect is from the nearest of that site and its H. The O K edge is the absorption of X-rays by one O's 1s electron, in the dipole approximation, as the mean of three polarisations. The cell is made self-consistent, without spin, with a whole 1s electron or half of one taken from that O and from the cell, in the meta-GGA r²SCAN or LAK. With that density held, the empty levels are found at four special k-points. A line's energy is its level, plus the cost in total energy of the whole hole in the same functional, plus one constant for each method, which puts crystalline ZnO's highest peak at 537.6 eV, the median of seven published spectra, which span 1.1 eV. Lines are Gaussians, 1 eV wide at half height, and there are no vibrations or excitations of a second electron. Everything is for 528 to 548 eV. The edge is where the cross-section first reaches 0.25 Mb, the mean energy is weighted by it, and a peak is a maximum that stands out by 3% of the highest. An initial-state shift is the depth of r²SCAN's 1s level with no hole, less the mean in the perfect cell. For that, the levels of the half of the atoms that lie furthest from the defect are aligned with the perfect cell's. The O is the hydroxyl's, or at a vacancy the one within 4 Å whose level the vacancy changes most, up or down. It's compared with the O at the same site of the perfect film. A film's spectrum would be the mean over all its O. In, Ga and Zn count as bonded to O within 2.65, 2.35 and 2.5 Å, and to H within 2.45, 2.2 and 2.25, and H to O within 1.3. At three sites in r²SCAN with a whole hole, a 3×3×3 mesh in place of the four k-points changed the cross-section by 1% on average, and moved the edge and peaks by at most 0.1 eV, though a faint peak can come or go. No larger cell was tried, and no second code has repeated a spectrum. Six measured peaks of crystalline β-Ga₂O₃, In₂O₃ and Mg(OH)₂ were compared with our nearest ones. On the scale that we had fixed beforehand, from the highest peaks of ZnO and MgO, r²SCAN's with a whole hole were 1.0 eV off on average, or 30% of the peaks' spacing, which misses our bar of 15%. That matched different peaks of MgO, so after seeing the spectra we set the scale here on ZnO alone. On it the miss is 0.5 eV (15%) with a whole hole in either functional, which is no fresh test. Half a hole does as well on the oxides, but gives no separate first peak in the hydroxide. The heights weren't checked, and we found no measured spectrum of a film like these or of a defect. Sites with no such form, which can be most of them, give no value. Two sites that lead to one form count once, and a quantity is over those that have it in all its methods. The methods share their atoms, so they can agree on a difference that is only the sample's scatter."}, {"for": ["In:Ga:Zn = 5:1:6, cooled at 10 K/ps"], "about": "Plane-wave PAW DFT in VASP 6.6.1, with the potentials In_d, Ga_d_GW, Zn, O and H, at 450 eV, in a periodic amorphous cell of about 72 metal atoms, made self-consistent at the one k-point (¼, ¼, ¼). Each run begins with a rough one in PBEsol, which in a charged cell gives a BRMIX warning, as it starts from neutral atoms. Every run is a single point at a structure that r²SCAN relaxed in our DFT code, in a cell that a learned potential had quenched. A defect's structure is a minimum from a search about one site. It needn't be the lowest there, nor its charge the stable one. The cell has one defect for about 100 O, and a uniform background cancels any charge. Its O are matched to the perfect film's by the least movement, which also names any vacant site, and a distance from the defect is from the nearest of that site and its H. The O K edge is the absorption of X-rays by one O's 1s electron, in the dipole approximation, as the mean of three polarisations. The cell is made self-consistent, without spin, with a whole 1s electron or half of one taken from that O and from the cell, in the meta-GGA r²SCAN or LAK. With that density held, the empty levels are found at four special k-points. A line's energy is its level, plus the cost in total energy of the whole hole in the same functional, plus one constant for each method, which puts crystalline ZnO's highest peak at 537.6 eV, the median of seven published spectra, which span 1.1 eV. Lines are Gaussians, 1 eV wide at half height, and there are no vibrations or excitations of a second electron. Everything is for 528 to 548 eV. The edge is where the cross-section first reaches 0.25 Mb, the mean energy is weighted by it, and a peak is a maximum that stands out by 3% of the highest. An initial-state shift is the depth of r²SCAN's 1s level with no hole, less the mean in the perfect cell. For that, the levels of the half of the atoms that lie furthest from the defect are aligned with the perfect cell's. The O is the hydroxyl's, or at a vacancy the one within 4 Å whose level the vacancy changes most, up or down. It's compared with the O at the same site of the perfect film. A film's spectrum would be the mean over all its O. The initial-state shifts aren't corrected for the charged defect's periodic images or background. In, Ga and Zn count as bonded to O within 2.65, 2.35 and 2.5 Å, and to H within 2.45, 2.2 and 2.25, and H to O within 1.3. At three sites in r²SCAN with a whole hole, a 3×3×3 mesh in place of the four k-points changed the cross-section by 1% on average, and moved the edge and peaks by at most 0.1 eV, though a faint peak can come or go. No larger cell was tried, and no second code has repeated a spectrum. Six measured peaks of crystalline β-Ga₂O₃, In₂O₃ and Mg(OH)₂ were compared with our nearest ones. On the scale that we had fixed beforehand, from the highest peaks of ZnO and MgO, r²SCAN's with a whole hole were 1.0 eV off on average, or 30% of the peaks' spacing, which misses our bar of 15%. That matched different peaks of MgO, so after seeing the spectra we set the scale here on ZnO alone. On it the miss is 0.5 eV (15%) with a whole hole in either functional, which is no fresh test. Half a hole does as well on the oxides, but gives no separate first peak in the hydroxide. The heights weren't checked, and we found no measured spectrum of a film like these or of a defect. Sites with no such form, which can be most of them, give no value. Two sites that lead to one form count once, and a quantity is over those that have it in all its methods. The methods share their atoms, so they can agree on a difference that is only the sample's scatter."}], "members": [{"member": "In:Ga:Zn = 5:1:3, cooled at 10 K/ps", "note": "Over 27 values, with a standard error of about 0.07. In 13, the form leaves a lasting rearrangement of the film. In 1, the form relaxes to another structure in HSE06. In 7, the form lies over another that a wider search found at its site.", "r²SCAN, whole hole": 531.56, "r²SCAN, half a hole": 531.39, "LAK, whole hole": 531.45}, {"member": "In:Ga:Zn = 5:1:6, cooled at 10 K/ps", "note": "Over 28 values, with a standard error of about 0.10. In 9, the form leaves a lasting rearrangement of the film. In 1, the form relaxes to another structure in HSE06. In 2, the form lies over another that a wider search found at its site.", "r²SCAN, whole hole": 531.45, "r²SCAN, half a hole": 531.26, "LAK, whole hole": 531.35}], "agreement": {"margin": 0.13, "all methods": {"on_each_member's_sign": {"agree": 2, "disagree": 0}, "on_each_pair's_order": {"agree": 0, "disagree": 0, "too_close_to_tell": 1}}, "r²SCAN, half a hole against r²SCAN, whole hole": {"on_each_member's_sign": {"agree": 2, "disagree": 0}, "on_each_pair's_order": {"agree": 0, "disagree": 0, "too_close_to_tell": 1}, "mean_difference": -0.18, "mean_absolute_difference_as_percent_of_the_mean_size": 0.0, "mean_absolute_difference_in_changes_between_members_as_percent_of_their_mean_size": null}, "LAK, whole hole against r²SCAN, whole hole": {"on_each_member's_sign": {"agree": 2, "disagree": 0}, "on_each_pair's_order": {"agree": 0, "disagree": 0, "too_close_to_tell": 1}, "mean_difference": -0.105, "mean_absolute_difference_as_percent_of_the_mean_size": 0.0, "mean_absolute_difference_in_changes_between_members_as_percent_of_their_mean_size": null}}}, {"quantity": "the mean over a film of the edge of the most changed O within 4 Å at charge 0, in eV", "methods_and_checks": [{"for": ["In:Ga:Zn = 5:1:3, cooled at 10 K/ps"], "about": "Plane-wave PAW DFT in VASP 6.6.1, with the potentials In_d, Ga_d_GW, Zn, O and H, at 450 eV, in a periodic amorphous cell of about 72 metal atoms, made self-consistent at the one k-point (¼, ¼, ¼). Each run begins with a rough one in PBEsol, which in a charged cell gives a BRMIX warning, as it starts from neutral atoms. Every run is a single point at a structure that r²SCAN relaxed in our DFT code, in a cell that a learned potential had quenched. A defect's structure is a minimum from a search about one site. It needn't be the lowest there, nor its charge the stable one. The cell has one defect for about 100 O, and a uniform background cancels any charge. Its O are matched to the perfect film's by the least movement, which also names any vacant site, and a distance from the defect is from the nearest of that site and its H. The O K edge is the absorption of X-rays by one O's 1s electron, in the dipole approximation, as the mean of three polarisations. The cell is made self-consistent, without spin, with a whole 1s electron or half of one taken from that O and from the cell, in the meta-GGA r²SCAN or LAK. With that density held, the empty levels are found at four special k-points. A line's energy is its level, plus the cost in total energy of the whole hole in the same functional, plus one constant for each method, which puts crystalline ZnO's highest peak at 537.6 eV, the median of seven published spectra, which span 1.1 eV. Lines are Gaussians, 1 eV wide at half height, and there are no vibrations or excitations of a second electron. Everything is for 528 to 548 eV. The edge is where the cross-section first reaches 0.25 Mb, the mean energy is weighted by it, and a peak is a maximum that stands out by 3% of the highest. An initial-state shift is the depth of r²SCAN's 1s level with no hole, less the mean in the perfect cell. For that, the levels of the half of the atoms that lie furthest from the defect are aligned with the perfect cell's. The O is the hydroxyl's, or at a vacancy the one within 4 Å whose level the vacancy changes most, up or down. It's compared with the O at the same site of the perfect film. A film's spectrum would be the mean over all its O. In, Ga and Zn count as bonded to O within 2.65, 2.35 and 2.5 Å, and to H within 2.45, 2.2 and 2.25, and H to O within 1.3. At three sites in r²SCAN with a whole hole, a 3×3×3 mesh in place of the four k-points changed the cross-section by 1% on average, and moved the edge and peaks by at most 0.1 eV, though a faint peak can come or go. No larger cell was tried, and no second code has repeated a spectrum. Six measured peaks of crystalline β-Ga₂O₃, In₂O₃ and Mg(OH)₂ were compared with our nearest ones. On the scale that we had fixed beforehand, from the highest peaks of ZnO and MgO, r²SCAN's with a whole hole were 1.0 eV off on average, or 30% of the peaks' spacing, which misses our bar of 15%. That matched different peaks of MgO, so after seeing the spectra we set the scale here on ZnO alone. On it the miss is 0.5 eV (15%) with a whole hole in either functional, which is no fresh test. Half a hole does as well on the oxides, but gives no separate first peak in the hydroxide. The heights weren't checked, and we found no measured spectrum of a film like these or of a defect. Sites with no such form, which can be most of them, give no value. Two sites that lead to one form count once, and a quantity is over those that have it in all its methods. The methods share their atoms, so they can agree on a difference that is only the sample's scatter."}, {"for": ["In:Ga:Zn = 5:1:6, cooled at 10 K/ps"], "about": "Plane-wave PAW DFT in VASP 6.6.1, with the potentials In_d, Ga_d_GW, Zn, O and H, at 450 eV, in a periodic amorphous cell of about 72 metal atoms, made self-consistent at the one k-point (¼, ¼, ¼). Each run begins with a rough one in PBEsol, which in a charged cell gives a BRMIX warning, as it starts from neutral atoms. Every run is a single point at a structure that r²SCAN relaxed in our DFT code, in a cell that a learned potential had quenched. A defect's structure is a minimum from a search about one site. It needn't be the lowest there, nor its charge the stable one. The cell has one defect for about 100 O, and a uniform background cancels any charge. Its O are matched to the perfect film's by the least movement, which also names any vacant site, and a distance from the defect is from the nearest of that site and its H. The O K edge is the absorption of X-rays by one O's 1s electron, in the dipole approximation, as the mean of three polarisations. The cell is made self-consistent, without spin, with a whole 1s electron or half of one taken from that O and from the cell, in the meta-GGA r²SCAN or LAK. With that density held, the empty levels are found at four special k-points. A line's energy is its level, plus the cost in total energy of the whole hole in the same functional, plus one constant for each method, which puts crystalline ZnO's highest peak at 537.6 eV, the median of seven published spectra, which span 1.1 eV. Lines are Gaussians, 1 eV wide at half height, and there are no vibrations or excitations of a second electron. Everything is for 528 to 548 eV. The edge is where the cross-section first reaches 0.25 Mb, the mean energy is weighted by it, and a peak is a maximum that stands out by 3% of the highest. An initial-state shift is the depth of r²SCAN's 1s level with no hole, less the mean in the perfect cell. For that, the levels of the half of the atoms that lie furthest from the defect are aligned with the perfect cell's. The O is the hydroxyl's, or at a vacancy the one within 4 Å whose level the vacancy changes most, up or down. It's compared with the O at the same site of the perfect film. A film's spectrum would be the mean over all its O. The initial-state shifts aren't corrected for the charged defect's periodic images or background. In, Ga and Zn count as bonded to O within 2.65, 2.35 and 2.5 Å, and to H within 2.45, 2.2 and 2.25, and H to O within 1.3. At three sites in r²SCAN with a whole hole, a 3×3×3 mesh in place of the four k-points changed the cross-section by 1% on average, and moved the edge and peaks by at most 0.1 eV, though a faint peak can come or go. No larger cell was tried, and no second code has repeated a spectrum. Six measured peaks of crystalline β-Ga₂O₃, In₂O₃ and Mg(OH)₂ were compared with our nearest ones. On the scale that we had fixed beforehand, from the highest peaks of ZnO and MgO, r²SCAN's with a whole hole were 1.0 eV off on average, or 30% of the peaks' spacing, which misses our bar of 15%. That matched different peaks of MgO, so after seeing the spectra we set the scale here on ZnO alone. On it the miss is 0.5 eV (15%) with a whole hole in either functional, which is no fresh test. Half a hole does as well on the oxides, but gives no separate first peak in the hydroxide. The heights weren't checked, and we found no measured spectrum of a film like these or of a defect. Sites with no such form, which can be most of them, give no value. Two sites that lead to one form count once, and a quantity is over those that have it in all its methods. The methods share their atoms, so they can agree on a difference that is only the sample's scatter."}], "members": [{"member": "In:Ga:Zn = 5:1:3, cooled at 10 K/ps", "note": "Over 21 values, with a standard error of about 0.10. In 5, the form is shallow in r²SCAN, and may ionise in a larger cell. In 3, the form relaxes to another structure in HSE06.", "r²SCAN, whole hole": 531.57, "r²SCAN, half a hole": 531.34, "LAK, whole hole": 531.53}, {"member": "In:Ga:Zn = 5:1:6, cooled at 10 K/ps", "note": "Over 26 values, with a standard error of about 0.10. In 4, the form is shallow in r²SCAN, and may ionise in a larger cell. In 4, the form leaves a lasting rearrangement of the film.", "r²SCAN, whole hole": 531.66, "r²SCAN, half a hole": 531.44, "LAK, whole hole": 531.59}], "agreement": {"margin": 0.15, "all methods": {"on_each_member's_sign": {"agree": 2, "disagree": 0}, "on_each_pair's_order": {"agree": 0, "disagree": 0, "too_close_to_tell": 1}}, "r²SCAN, half a hole against r²SCAN, whole hole": {"on_each_member's_sign": {"agree": 2, "disagree": 0}, "on_each_pair's_order": {"agree": 0, "disagree": 0, "too_close_to_tell": 1}, "mean_difference": -0.225, "mean_absolute_difference_as_percent_of_the_mean_size": 0.0, "mean_absolute_difference_in_changes_between_members_as_percent_of_their_mean_size": null}, "LAK, whole hole against r²SCAN, whole hole": {"on_each_member's_sign": {"agree": 2, "disagree": 0}, "on_each_pair's_order": {"agree": 0, "disagree": 0, "too_close_to_tell": 1}, "mean_difference": -0.055, "mean_absolute_difference_as_percent_of_the_mean_size": 0.0, "mean_absolute_difference_in_changes_between_members_as_percent_of_their_mean_size": null}}}, {"quantity": "the mean over a film of the mean energy of the most changed O within 4 Å at charge +2, in eV", "methods_and_checks": [{"for": ["In:Ga:Zn = 5:1:3, cooled at 10 K/ps"], "about": "Plane-wave PAW DFT in VASP 6.6.1, with the potentials In_d, Ga_d_GW, Zn, O and H, at 450 eV, in a periodic amorphous cell of about 72 metal atoms, made self-consistent at the one k-point (¼, ¼, ¼). Each run begins with a rough one in PBEsol, which in a charged cell gives a BRMIX warning, as it starts from neutral atoms. Every run is a single point at a structure that r²SCAN relaxed in our DFT code, in a cell that a learned potential had quenched. A defect's structure is a minimum from a search about one site. It needn't be the lowest there, nor its charge the stable one. The cell has one defect for about 100 O, and a uniform background cancels any charge. Its O are matched to the perfect film's by the least movement, which also names any vacant site, and a distance from the defect is from the nearest of that site and its H. The O K edge is the absorption of X-rays by one O's 1s electron, in the dipole approximation, as the mean of three polarisations. The cell is made self-consistent, without spin, with a whole 1s electron or half of one taken from that O and from the cell, in the meta-GGA r²SCAN or LAK. With that density held, the empty levels are found at four special k-points. A line's energy is its level, plus the cost in total energy of the whole hole in the same functional, plus one constant for each method, which puts crystalline ZnO's highest peak at 537.6 eV, the median of seven published spectra, which span 1.1 eV. Lines are Gaussians, 1 eV wide at half height, and there are no vibrations or excitations of a second electron. Everything is for 528 to 548 eV. The edge is where the cross-section first reaches 0.25 Mb, the mean energy is weighted by it, and a peak is a maximum that stands out by 3% of the highest. An initial-state shift is the depth of r²SCAN's 1s level with no hole, less the mean in the perfect cell. For that, the levels of the half of the atoms that lie furthest from the defect are aligned with the perfect cell's. The O is the hydroxyl's, or at a vacancy the one within 4 Å whose level the vacancy changes most, up or down. It's compared with the O at the same site of the perfect film. A film's spectrum would be the mean over all its O. In, Ga and Zn count as bonded to O within 2.65, 2.35 and 2.5 Å, and to H within 2.45, 2.2 and 2.25, and H to O within 1.3. At three sites in r²SCAN with a whole hole, a 3×3×3 mesh in place of the four k-points changed the cross-section by 1% on average, and moved the edge and peaks by at most 0.1 eV, though a faint peak can come or go. No larger cell was tried, and no second code has repeated a spectrum. Six measured peaks of crystalline β-Ga₂O₃, In₂O₃ and Mg(OH)₂ were compared with our nearest ones. On the scale that we had fixed beforehand, from the highest peaks of ZnO and MgO, r²SCAN's with a whole hole were 1.0 eV off on average, or 30% of the peaks' spacing, which misses our bar of 15%. That matched different peaks of MgO, so after seeing the spectra we set the scale here on ZnO alone. On it the miss is 0.5 eV (15%) with a whole hole in either functional, which is no fresh test. Half a hole does as well on the oxides, but gives no separate first peak in the hydroxide. The heights weren't checked, and we found no measured spectrum of a film like these or of a defect. Sites with no such form, which can be most of them, give no value. Two sites that lead to one form count once, and a quantity is over those that have it in all its methods. The methods share their atoms, so they can agree on a difference that is only the sample's scatter."}, {"for": ["In:Ga:Zn = 5:1:6, cooled at 10 K/ps"], "about": "Plane-wave PAW DFT in VASP 6.6.1, with the potentials In_d, Ga_d_GW, Zn, O and H, at 450 eV, in a periodic amorphous cell of about 72 metal atoms, made self-consistent at the one k-point (¼, ¼, ¼). Each run begins with a rough one in PBEsol, which in a charged cell gives a BRMIX warning, as it starts from neutral atoms. Every run is a single point at a structure that r²SCAN relaxed in our DFT code, in a cell that a learned potential had quenched. A defect's structure is a minimum from a search about one site. It needn't be the lowest there, nor its charge the stable one. The cell has one defect for about 100 O, and a uniform background cancels any charge. Its O are matched to the perfect film's by the least movement, which also names any vacant site, and a distance from the defect is from the nearest of that site and its H. The O K edge is the absorption of X-rays by one O's 1s electron, in the dipole approximation, as the mean of three polarisations. The cell is made self-consistent, without spin, with a whole 1s electron or half of one taken from that O and from the cell, in the meta-GGA r²SCAN or LAK. With that density held, the empty levels are found at four special k-points. A line's energy is its level, plus the cost in total energy of the whole hole in the same functional, plus one constant for each method, which puts crystalline ZnO's highest peak at 537.6 eV, the median of seven published spectra, which span 1.1 eV. Lines are Gaussians, 1 eV wide at half height, and there are no vibrations or excitations of a second electron. Everything is for 528 to 548 eV. The edge is where the cross-section first reaches 0.25 Mb, the mean energy is weighted by it, and a peak is a maximum that stands out by 3% of the highest. An initial-state shift is the depth of r²SCAN's 1s level with no hole, less the mean in the perfect cell. For that, the levels of the half of the atoms that lie furthest from the defect are aligned with the perfect cell's. The O is the hydroxyl's, or at a vacancy the one within 4 Å whose level the vacancy changes most, up or down. It's compared with the O at the same site of the perfect film. A film's spectrum would be the mean over all its O. The initial-state shifts aren't corrected for the charged defect's periodic images or background. In, Ga and Zn count as bonded to O within 2.65, 2.35 and 2.5 Å, and to H within 2.45, 2.2 and 2.25, and H to O within 1.3. At three sites in r²SCAN with a whole hole, a 3×3×3 mesh in place of the four k-points changed the cross-section by 1% on average, and moved the edge and peaks by at most 0.1 eV, though a faint peak can come or go. No larger cell was tried, and no second code has repeated a spectrum. Six measured peaks of crystalline β-Ga₂O₃, In₂O₃ and Mg(OH)₂ were compared with our nearest ones. On the scale that we had fixed beforehand, from the highest peaks of ZnO and MgO, r²SCAN's with a whole hole were 1.0 eV off on average, or 30% of the peaks' spacing, which misses our bar of 15%. That matched different peaks of MgO, so after seeing the spectra we set the scale here on ZnO alone. On it the miss is 0.5 eV (15%) with a whole hole in either functional, which is no fresh test. Half a hole does as well on the oxides, but gives no separate first peak in the hydroxide. The heights weren't checked, and we found no measured spectrum of a film like these or of a defect. Sites with no such form, which can be most of them, give no value. Two sites that lead to one form count once, and a quantity is over those that have it in all its methods. The methods share their atoms, so they can agree on a difference that is only the sample's scatter."}], "members": [{"member": "In:Ga:Zn = 5:1:3, cooled at 10 K/ps", "note": "Over 27 values, with a standard error of about 0.05. In 13, the form leaves a lasting rearrangement of the film. In 1, the form relaxes to another structure in HSE06. In 7, the form lies over another that a wider search found at its site.", "r²SCAN, whole hole": 538.38, "r²SCAN, half a hole": 538.53, "LAK, whole hole": 538.33}, {"member": "In:Ga:Zn = 5:1:6, cooled at 10 K/ps", "note": "Over 28 values, with a standard error of about 0.05. In 9, the form leaves a lasting rearrangement of the film. In 1, the form relaxes to another structure in HSE06. In 2, the form lies over another that a wider search found at its site.", "r²SCAN, whole hole": 538.36, "r²SCAN, half a hole": 538.48, "LAK, whole hole": 538.31}], "agreement": {"margin": 0.07, "all methods": {"on_each_member's_sign": {"agree": 2, "disagree": 0}, "on_each_pair's_order": {"agree": 0, "disagree": 0, "too_close_to_tell": 1}}, "r²SCAN, half a hole against r²SCAN, whole hole": {"on_each_member's_sign": {"agree": 2, "disagree": 0}, "on_each_pair's_order": {"agree": 0, "disagree": 0, "too_close_to_tell": 1}, "mean_difference": 0.135, "mean_absolute_difference_as_percent_of_the_mean_size": 0.0, "mean_absolute_difference_in_changes_between_members_as_percent_of_their_mean_size": null}, "LAK, whole hole against r²SCAN, whole hole": {"on_each_member's_sign": {"agree": 2, "disagree": 0}, "on_each_pair's_order": {"agree": 0, "disagree": 0, "too_close_to_tell": 1}, "mean_difference": -0.05, "mean_absolute_difference_as_percent_of_the_mean_size": 0.0, "mean_absolute_difference_in_changes_between_members_as_percent_of_their_mean_size": null}}}, {"quantity": "the mean over a film of the mean energy of the most changed O within 4 Å at charge 0, in eV", "methods_and_checks": [{"for": ["In:Ga:Zn = 5:1:3, cooled at 10 K/ps"], "about": "Plane-wave PAW DFT in VASP 6.6.1, with the potentials In_d, Ga_d_GW, Zn, O and H, at 450 eV, in a periodic amorphous cell of about 72 metal atoms, made self-consistent at the one k-point (¼, ¼, ¼). Each run begins with a rough one in PBEsol, which in a charged cell gives a BRMIX warning, as it starts from neutral atoms. Every run is a single point at a structure that r²SCAN relaxed in our DFT code, in a cell that a learned potential had quenched. A defect's structure is a minimum from a search about one site. It needn't be the lowest there, nor its charge the stable one. The cell has one defect for about 100 O, and a uniform background cancels any charge. Its O are matched to the perfect film's by the least movement, which also names any vacant site, and a distance from the defect is from the nearest of that site and its H. The O K edge is the absorption of X-rays by one O's 1s electron, in the dipole approximation, as the mean of three polarisations. The cell is made self-consistent, without spin, with a whole 1s electron or half of one taken from that O and from the cell, in the meta-GGA r²SCAN or LAK. With that density held, the empty levels are found at four special k-points. A line's energy is its level, plus the cost in total energy of the whole hole in the same functional, plus one constant for each method, which puts crystalline ZnO's highest peak at 537.6 eV, the median of seven published spectra, which span 1.1 eV. Lines are Gaussians, 1 eV wide at half height, and there are no vibrations or excitations of a second electron. Everything is for 528 to 548 eV. The edge is where the cross-section first reaches 0.25 Mb, the mean energy is weighted by it, and a peak is a maximum that stands out by 3% of the highest. An initial-state shift is the depth of r²SCAN's 1s level with no hole, less the mean in the perfect cell. For that, the levels of the half of the atoms that lie furthest from the defect are aligned with the perfect cell's. The O is the hydroxyl's, or at a vacancy the one within 4 Å whose level the vacancy changes most, up or down. It's compared with the O at the same site of the perfect film. A film's spectrum would be the mean over all its O. In, Ga and Zn count as bonded to O within 2.65, 2.35 and 2.5 Å, and to H within 2.45, 2.2 and 2.25, and H to O within 1.3. At three sites in r²SCAN with a whole hole, a 3×3×3 mesh in place of the four k-points changed the cross-section by 1% on average, and moved the edge and peaks by at most 0.1 eV, though a faint peak can come or go. No larger cell was tried, and no second code has repeated a spectrum. Six measured peaks of crystalline β-Ga₂O₃, In₂O₃ and Mg(OH)₂ were compared with our nearest ones. On the scale that we had fixed beforehand, from the highest peaks of ZnO and MgO, r²SCAN's with a whole hole were 1.0 eV off on average, or 30% of the peaks' spacing, which misses our bar of 15%. That matched different peaks of MgO, so after seeing the spectra we set the scale here on ZnO alone. On it the miss is 0.5 eV (15%) with a whole hole in either functional, which is no fresh test. Half a hole does as well on the oxides, but gives no separate first peak in the hydroxide. The heights weren't checked, and we found no measured spectrum of a film like these or of a defect. Sites with no such form, which can be most of them, give no value. Two sites that lead to one form count once, and a quantity is over those that have it in all its methods. The methods share their atoms, so they can agree on a difference that is only the sample's scatter."}, {"for": ["In:Ga:Zn = 5:1:6, cooled at 10 K/ps"], "about": "Plane-wave PAW DFT in VASP 6.6.1, with the potentials In_d, Ga_d_GW, Zn, O and H, at 450 eV, in a periodic amorphous cell of about 72 metal atoms, made self-consistent at the one k-point (¼, ¼, ¼). Each run begins with a rough one in PBEsol, which in a charged cell gives a BRMIX warning, as it starts from neutral atoms. Every run is a single point at a structure that r²SCAN relaxed in our DFT code, in a cell that a learned potential had quenched. A defect's structure is a minimum from a search about one site. It needn't be the lowest there, nor its charge the stable one. The cell has one defect for about 100 O, and a uniform background cancels any charge. Its O are matched to the perfect film's by the least movement, which also names any vacant site, and a distance from the defect is from the nearest of that site and its H. The O K edge is the absorption of X-rays by one O's 1s electron, in the dipole approximation, as the mean of three polarisations. The cell is made self-consistent, without spin, with a whole 1s electron or half of one taken from that O and from the cell, in the meta-GGA r²SCAN or LAK. With that density held, the empty levels are found at four special k-points. A line's energy is its level, plus the cost in total energy of the whole hole in the same functional, plus one constant for each method, which puts crystalline ZnO's highest peak at 537.6 eV, the median of seven published spectra, which span 1.1 eV. Lines are Gaussians, 1 eV wide at half height, and there are no vibrations or excitations of a second electron. Everything is for 528 to 548 eV. The edge is where the cross-section first reaches 0.25 Mb, the mean energy is weighted by it, and a peak is a maximum that stands out by 3% of the highest. An initial-state shift is the depth of r²SCAN's 1s level with no hole, less the mean in the perfect cell. For that, the levels of the half of the atoms that lie furthest from the defect are aligned with the perfect cell's. The O is the hydroxyl's, or at a vacancy the one within 4 Å whose level the vacancy changes most, up or down. It's compared with the O at the same site of the perfect film. A film's spectrum would be the mean over all its O. The initial-state shifts aren't corrected for the charged defect's periodic images or background. In, Ga and Zn count as bonded to O within 2.65, 2.35 and 2.5 Å, and to H within 2.45, 2.2 and 2.25, and H to O within 1.3. At three sites in r²SCAN with a whole hole, a 3×3×3 mesh in place of the four k-points changed the cross-section by 1% on average, and moved the edge and peaks by at most 0.1 eV, though a faint peak can come or go. No larger cell was tried, and no second code has repeated a spectrum. Six measured peaks of crystalline β-Ga₂O₃, In₂O₃ and Mg(OH)₂ were compared with our nearest ones. On the scale that we had fixed beforehand, from the highest peaks of ZnO and MgO, r²SCAN's with a whole hole were 1.0 eV off on average, or 30% of the peaks' spacing, which misses our bar of 15%. That matched different peaks of MgO, so after seeing the spectra we set the scale here on ZnO alone. On it the miss is 0.5 eV (15%) with a whole hole in either functional, which is no fresh test. Half a hole does as well on the oxides, but gives no separate first peak in the hydroxide. The heights weren't checked, and we found no measured spectrum of a film like these or of a defect. Sites with no such form, which can be most of them, give no value. Two sites that lead to one form count once, and a quantity is over those that have it in all its methods. The methods share their atoms, so they can agree on a difference that is only the sample's scatter."}], "members": [{"member": "In:Ga:Zn = 5:1:3, cooled at 10 K/ps", "note": "Over 21 values, with a standard error of about 0.06. In 5, the form is shallow in r²SCAN, and may ionise in a larger cell. In 3, the form relaxes to another structure in HSE06.", "r²SCAN, whole hole": 538.38, "r²SCAN, half a hole": 538.54, "LAK, whole hole": 538.35}, {"member": "In:Ga:Zn = 5:1:6, cooled at 10 K/ps", "note": "Over 26 values, with a standard error of about 0.05. In 4, the form is shallow in r²SCAN, and may ionise in a larger cell. In 4, the form leaves a lasting rearrangement of the film.", "r²SCAN, whole hole": 538.38, "r²SCAN, half a hole": 538.47, "LAK, whole hole": 538.34}], "agreement": {"margin": 0.09, "all methods": {"on_each_member's_sign": {"agree": 2, "disagree": 0}, "on_each_pair's_order": {"agree": 0, "disagree": 0, "too_close_to_tell": 1}}, "r²SCAN, half a hole against r²SCAN, whole hole": {"on_each_member's_sign": {"agree": 2, "disagree": 0}, "on_each_pair's_order": {"agree": 0, "disagree": 0, "too_close_to_tell": 1}, "mean_difference": 0.125, "mean_absolute_difference_as_percent_of_the_mean_size": 0.0, "mean_absolute_difference_in_changes_between_members_as_percent_of_their_mean_size": null}, "LAK, whole hole against r²SCAN, whole hole": {"on_each_member's_sign": {"agree": 2, "disagree": 0}, "on_each_pair's_order": {"agree": 0, "disagree": 0, "too_close_to_tell": 1}, "mean_difference": -0.035, "mean_absolute_difference_as_percent_of_the_mean_size": 0.0, "mean_absolute_difference_in_changes_between_members_as_percent_of_their_mean_size": null}}}]}